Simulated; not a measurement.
{"title": "Selective deposition: binding and first reactions of SiMe₃(NHSiMe₃) [hexamethyldisilazane] on amorphous Si₃N₄ with 4.3 NH₂ and 4.3 NH per nm²", "notation": "A star marks what is bound to the surface. Me is methyl, NHSiMe₃ is trimethylsilylamido and hmds is bis(trimethylsilyl)amido.", "series": [{"series": "Selective deposition: SiMe₃(NHSiMe₃) [hexamethyldisilazane] on each surface", "what_changes": "the surface"}, {"series": "Selective deposition: each inhibitor on amorphous Si₃N₄ with 4.3 NH₂ and 4.3 NH per nm²", "what_changes": "the inhibitor"}], "method": {"slab": "The slab was cut from a glass that learned NEP potentials quenched from the melt, and that r²SCAN+rVV10 relaxed to zero stress. Its lower part is held, and the cut bonds there are capped with H. The learned PET-MAD-S 1.6 annealed both the glass and the slab's top, and r²SCAN+rVV10 then chose among several forms. For this record DFT relaxed all but the 39 held atoms of the slab's 105 (Si₃₁N₄₆H₂₈), in a periodic cell of 10.73 by 10.87 Å at 87° (1.16 nm²) that is 32.5 Å high.", "dft": "Plane-wave PAW DFT, with a cutoff of 510 eV (around which the plane waves fade out), the Γ point alone, Gaussian smearing of 0.01 eV and a dipole correction. Each gas is one molecule in a box, at the same cutoff. Structures were converged on r²SCAN+rVV10's own forces, to 0.03 eV/Å unless a doubt says otherwise, by our optimiser, in which a learned potential only chooses the next point. Each energy is then a single point with a search for lower electronic states, magnetic ones included. The values in HSE06-D3(BJ), optB88-vdW, rev-vdW-DF2 and ωB97M-V are such single points on r²SCAN+rVV10's structures, and not those methods' own minima or saddles.", "search_for_poses": "Poses of the whole molecule were proposed by the learned potential PET-MAD-S 1.6.0 and another learned potential, from 240 starts and by brief heating. DFT relaxed 6 of the lowest. The bound state is the lowest that stayed whole, of those and of the reactions' own starts, and a lower one may exist.", "search_for_reactions": "The sorts of reaction were chosen by rule, from the molecule's groups and the face's sites. Each was searched with the potential PET-MAD (PET-MAD-S 1.6, learned from r²SCAN without spin), with D3(BJ) added, from many docked starts at a few sites of each kind and from the lowest poses, by climbing from half-made bonds and by driving them. A second search with a learned potential proposed further paths. DFT followed the likeliest paths of the likeliest sorts, going by their tops and by how firmly their products are held. A product is its own path's, and a lower one may lie at another site. A saddle has a negative curvature in DFT, and was followed down on both sides. No barrier was searched for between the gas, the bound state and a path's own start. A lower path, or another reaction altogether, may exist.", "warnings": "The optimiser's points go through the program's interface for dynamics, which can warn of a trajectory's energy whenever the search jumps to an unrelated structure. A real change of electronic state at a given structure shows against its single point, and is then listed as a doubt.", "states": "All of these are r²SCAN+rVV10's, unless a key names another method. An atom's number is its place in the cell, and a bonded neighbour is any atom within about 1.3 times the sum of the covalent radii, which at a saddle can be a mere contact. Energies count from the surface before the step, with any arriving gas far away. An imaginary wavenumber is from DFT's curvature along a direction that the optimiser's model gave, so its size is a lower limit. A slab's gap and edges are those of the whole thin slab at its k-points, surface states and underside included, so they aren't the material's own. Where a molecule has no bound empty level, its LUMO is a state of its box. The dipole is the whole cell's, and is positive where its positive end is on top. Lists of vibrations hold the other atoms still, and so can give a smaller imaginary one. Positions are those of the molecule and the atoms that hold it, with the vacuum along +z."}, "known_errors": ["This method's transition states missed our check against measurements: r²SCAN+rVV10 put 18 of 19, mostly of small molecules on silicon and metals, lower against the gas than experiments do, and was off by 0.38 eV on average (76% of their mean size, or 3.7 decades in a rate at 250 °C), and rev-vdW-DF2 by 0.30 eV (59%). A second check judged r²SCAN+rVV10's mean errors by pass marks that we fixed beforehand. Its measurements are mostly of small molecules, and its desorptions mostly of weakly bound ones, near 200 K. The 55 free-energy barriers to desorption from metals were 22% off, mostly too high, which passes, but is no better than guessing one value for all (rev-vdW-DF2 was 30% off, mostly too low, and misses). Without Au and Ag r²SCAN+rVV10's error is 32%, which would miss. The 31 on bare oxides and graphite were 18% off, which passes (rev-vdW-DF2 was 29% off, and misses). The 20 prefactors of desorption were 1.5 decades off, mostly too high, which only just passes, but is no better than guessing one value for all. The 16 free-energy barriers to a first reaction on metals were 26% off, mostly too low, which misses (rev-vdW-DF2 was 26% off, mostly too low, and misses). The 14 free-energy barriers to a layer's decomposition on metals were 51% off, mostly too high, which misses, and is no better than guessing one value for all (rev-vdW-DF2 was 50% off, and misses). The worst was four times too high, in a perfect layer that left its fragments no free site, and 3 more layers gave no value. The 10 chances that a precursor reacts at a collision were 4.2 decades off, too high in 8, which misses, and is no better than guessing one value for all (rev-vdW-DF2 was 4.0 decades off, too high in 8, and misses). About half of those references are our estimates from the dose that saturates a face, whereas the calculation is for its best site. The 12 chances that H₂ or CH₄ reacts at a collision with a metal were 1.6 decades off, too high in 12, which passes (rev-vdW-DF2 was 1.0 decades off, too high in 10, and passes). The 43 full layers' densities were 27% off, which misses. On metals the outcome was right for 42 of 43 molecules that react on heating, and 18 of 27 that leave whole, which misses. Another 5 of its slowest cases hadn't ended. No rate was checked for a precursor of Mo, Ru or Hf, on a native oxide, or for any precursor on a layer.", "In r²SCAN+rVV10, 39 bound states moved by 0.02 eV on average (1% of the binding), and by 0.2 eV at most. The tops of 34 fastest reactions moved by 0.11 eV (11% of the barrier): four were lower by 0.1 to 0.5 eV, and three were higher, the worst by 0.8 and 1.2 eV. Once a slower reaction's top fell by 0.5 eV, which made it the fastest. Both searches share their potentials and their rules for sites, so they can miss the same path.", "Outside the rates, energies are electronic ones, extrapolated to no smearing, with no zero-point, thermal or entropy terms and no spin–orbit coupling. They hold for this slab and coverage, and the slab's size wasn't varied for this case.", "The face is one ideal slab, without steps, defects or impurities other than any that its description names, and it carries one such molecule in each cell.", "These are calculated steps on ideal slabs, and no forecast of whether or where a film grows, even where the methods agree. A rule that we built on such steps called 22 of 50 published cases of selective deposition rightly (44%), where always saying “no selectivity” gets 25.", "The Si₃N₄ slab isn't in its lowest form. The values here count from the slab as it was prepared, unless they say otherwise."], "doubts": ["This is one patch of 1.2 nm² of one glass, whose sites differ from each other and from other patches'. Its top has tetrahedra that share an edge, which may be unusually reactive."], "binding": {"value": {"quantity": "adsorption energy, which is negative where it binds. With its sign turned it's the barrier to desorption, if none lies in the way of adsorption", "eV": {"r²SCAN+rVV10": -0.81, "HSE06-D3(BJ)": -0.97, "optB88-vdW": -1.0, "rev-vdW-DF2": -0.74, "ωB97M-V": -0.9}, "agreement": "The slab's 5 methods with dispersion agree on the sign, and span 0.26 eV, or 32% of r²SCAN+rVV10's value."}, "relaxed_poses_above_the_lowest_in_r²SCAN+rVV10_eV": "0.00, 0.01, 0.01, 0.01, 0.01, 0.06. These are the relaxations' own energies, before any search for a lower magnetic state.", "held_by": "1 hydrogen bond between its N and the face's H and 1 hydrogen bond between its H and the face's N", "shortest_distances_Å": {"its N to the face's H": 2.26, "its H to the face's N": 2.38}, "states": {"the surface alone": {"bonded_neighbours_Å": {"H90": "N72 1.01", "N97": "H98 1.01, H99 1.01, Si63 1.72"}, "bader_charges_e": {"H90": 0.37, "N97": -1.57}, "gap_eV": {"r²SCAN+rVV10": 3.77, "HSE06-D3(BJ)": 4.4}, "band_edges_from_the_vacuum_eV": {"r²SCAN+rVV10": {"highest_filled": -4.53, "lowest_empty": -0.76}, "HSE06-D3(BJ)": {"highest_filled": -5.15, "lowest_empty": -0.75}}, "dipole_e_Å": 0.48}, "the free molecule": {"bonded_neighbours_Å": {"Si106": "N123 1.73, C111 1.87, C115 1.87, C107 1.87", "N123": "H133 1.01, Si106 1.73, Si120 1.73", "H133": "N123 1.01"}, "bader_charges_e": {"Si106": 3.02, "N123": -1.99, "H133": 0.38}, "homo_lumo_gap_eV": {"r²SCAN+rVV10": 5.46, "HSE06-D3(BJ)": 5.78}}, "the bound molecule": {"bonded_neighbours_Å": {"H90": "N72 1.01", "N97": "H99 1.01, H98 1.01, Si63 1.74", "Si106": "N123 1.74, C115 1.87, C111 1.87, C107 1.87", "N123": "H133 1.02, Si106 1.74, Si120 1.74", "H133": "N123 1.02"}, "bader_charges_e": {"H90": 0.41, "N97": -1.54, "Si106": 3.02, "N123": -2.0, "H133": 0.4, "sum over the atoms from the gas": -0.01}, "gap_eV": {"r²SCAN+rVV10": 3.72, "HSE06-D3(BJ)": 4.31}, "dipole_e_Å": 0.39}}, "vibrations": {"method": "r²SCAN+rVV10, harmonic, with imaginary wavenumbers written as negative", "moving_atoms": "C6H19NSi2", "zero_point_energy_less_the_reactants_eV": 0.04, "wavenumbers_per_cm": [3480, 3101, 3098, 3097, 3094, 3093, 3091, 3090, 3089, 3086, 3085, 3081, 3076, 3013, 3011, 3010, 3007, 3004, 2998, 1467, 1463, 1459, 1456, 1452, 1450, 1447, 1446, 1444, 1442, 1439, 1437, 1278, 1273, 1269, 1267, 1265, 1263, 1205, 933, 897, 862, 855, 844, 840, 832, 792, 761, 750, 748, 696, 687, 682, 678, 674, 668, 658, 616, 571, 482, 346, 329, 259, 244, 237, 226, 214, 209, 200, 195, 192, 190, 177, 176, 163, 159, 115, 100, 71, 62, 59, 56, 35, 29, 27]}, "positions_Å": "Si63 1.44 4.26 12.39; N72 0.86 8.82 13.86; H90 0.92 8.19 14.65; N97 1.42 4.98 13.97; H98 1.39 5.99 13.94; H99 2.22 4.70 14.54; Si106 2.48 7.58 17.02; C107 3.03 6.93 18.70; H108 3.08 5.84 18.70; H109 4.02 7.31 18.96; H110 2.34 7.23 19.49; C111 3.76 7.05 15.76; H112 3.48 7.30 14.73; H113 3.94 5.97 15.80; H114 4.71 7.54 15.98; C115 2.38 9.44 17.10; H116 1.64 9.78 17.83; H117 2.11 9.86 16.12; H118 3.34 9.87 17.40; C119 -1.76 5.90 16.59; Si120 -0.66 7.31 17.14; C121 -0.67 7.45 19.01; C122 -1.31 8.94 16.47; N123 0.93 6.95 16.55; H124 -1.71 5.76 15.51; H125 -2.80 6.07 16.86; H126 -1.45 4.96 17.06; H127 -0.32 6.53 19.48; H128 -0.03 8.26 19.36; H129 -1.68 7.65 19.38; H130 -2.33 9.12 16.82; H131 -1.29 8.98 15.38; H132 -0.69 9.77 16.82; H133 0.96 6.08 16.04"}, "reactions": [{"sort": "exchange of its NHSiMe₃ with the face's N–H", "equation": "N–H* + SiMe₃(NHSiMe₃) → N–SiMe₃* + SiMe₃(NH₂)", "reacting_bonds": {"where_the_path's_search_began": "at an NH₂ bonded to one Si, with that group's own hydrogen", "bonds_to_form": ["H104–N123", "Si106–N103"], "bonds_to_break": ["N103–H104"], "bonds_free_to_break_or_stay": ["Si106–N123"]}, "outcome": "One saddle was found on the path.", "clusters": "A value “on a cluster” is the slab's in ωB97M-V, plus the named method's less ωB97M-V's on C6H24N2Si3, which is cut from each structure around the reacting atoms, with H on its 3 cut bonds. A gas is its own cluster. Those runs are the DFT code's, all-electron and scalar-relativistic, with the functionals in x2c-TZVPPall with added diffuse functions, and with no counterpoise correction. CCSD(T) is on restricted Hartree–Fock orbitals, with a frozen core and frozen natural orbitals, in x2c-TZVPPall, and MP2 adds the step to x2c-QZVPPall with diffuse functions, without extrapolating. Whatever the cluster leaves out, such as most of a molecule's binding by dispersion, stays the hybrid's. As a test of the cut, the change from r²SCAN+rVV10 to ωB97M-V in the barrier differs by 0.03 eV between cluster and slab, or 2% of that value.", "values": [{"quantity": "barrier, from the bound molecule to the highest saddle", "eV": {"r²SCAN+rVV10": 1.75, "HSE06-D3(BJ)": 1.73, "optB88-vdW": 1.73, "rev-vdW-DF2": 1.66, "ωB97M-V": 1.87}, "agreement": "The slab's 5 methods with dispersion span 0.21 eV, or 12% of r²SCAN+rVV10's value."}, {"quantity": "energy of the highest saddle, from the reactants apart", "eV": {"r²SCAN+rVV10": 0.94, "CCSD(T) on a cluster": 0.97, "HSE06-D3(BJ)": 0.76, "optB88-vdW": 0.73, "rev-vdW-DF2": 0.92, "ωB97M-V": 0.98}, "agreement": "The slab's 5 methods with dispersion agree on the sign, and span 0.25 eV, or 27% of r²SCAN+rVV10's value."}, {"quantity": "reaction energy with all the products on the surface, from the reactants apart", "eV": {"r²SCAN+rVV10": -1.0, "CCSD(T) on a cluster": -1.09, "HSE06-D3(BJ)": -1.23, "optB88-vdW": -1.21, "rev-vdW-DF2": -0.94, "ωB97M-V": -1.09}, "agreement": "The slab's 5 methods with dispersion agree on the sign, and span 0.29 eV, or 29% of r²SCAN+rVV10's value."}, {"quantity": "reaction energy with the by-product in the gas, from the reactants apart", "eV": {"r²SCAN+rVV10": -0.2, "CCSD(T) on a cluster": -0.24, "HSE06-D3(BJ)": -0.3, "optB88-vdW": -0.26, "rev-vdW-DF2": -0.19, "ωB97M-V": -0.25}, "agreement": "The slab's 5 methods with dispersion agree on the sign, and span 0.11 eV, or 55% of r²SCAN+rVV10's value."}, {"quantity": "desorption energy of the by-product, which includes the surface's relaxation afterwards, with no barrier searched for", "eV": {"r²SCAN+rVV10": 0.8, "CCSD(T) on a cluster": 0.85, "HSE06-D3(BJ)": 0.93, "optB88-vdW": 0.94, "rev-vdW-DF2": 0.75, "ωB97M-V": 0.84}, "agreement": "The slab's 5 methods with dispersion agree on the sign, and span 0.19 eV, or 24% of r²SCAN+rVV10's value."}], "states": [{"state": "the path's start", "is": "a minimum", "energy_eV": -0.75, "lengths_Å": {"H104–N123": 2.29, "Si106–N103": 4.12, "N103–H104": 1.01, "Si106–N123": 1.73}, "bonded_neighbours_Å": {"N103": "H105 1.01, H104 1.01, Si71 1.70", "H104": "N103 1.01", "Si106": "N123 1.73, C111 1.87, C115 1.87, C107 1.88", "N123": "H133 1.02, Si120 1.73, Si106 1.73"}, "bader_charges_e": {"N103": -1.62, "H104": 0.42, "Si106": 3.02, "N123": -2.02, "sum over the atoms from the gas": -0.01}, "gap_eV": {"r²SCAN+rVV10": 3.77, "HSE06-D3(BJ)": 4.43}, "dipole_e_Å": 0.26}, {"state": "the saddle", "is": "a saddle", "energy_eV": 0.94, "lengths_Å": {"H104–N123": 1.46, "Si106–N103": 1.92, "N103–H104": 1.15, "Si106–N123": 2.15}, "angles_deg": {"N103–H104–N123": 135, "Si106–N123–H104": 68, "H104–N103–Si106": 82, "N123–Si106–N103": 73}, "imaginary_wavenumber_per_cm": 637, "bonded_neighbours_Å": {"N103": "H105 1.02, H104 1.15, Si71 1.75, Si106 1.92", "H104": "N103 1.15", "Si106": "C115 1.88, C107 1.89, C111 1.93, N103 1.92, N123 2.15", "N123": "H133 1.02, Si120 1.72, Si106 2.15"}, "bader_charges_e": {"N103": -1.82, "H104": 0.5, "Si106": 2.98, "N123": -1.83}, "gap_eV": {"r²SCAN+rVV10": 3.65, "HSE06-D3(BJ)": 4.39}, "dipole_e_Å": -0.13}, {"state": "the path's end", "is": "a minimum", "energy_eV": -1.0, "lengths_Å": {"H104–N123": 1.02, "Si106–N103": 1.75, "N103–H104": 2.2, "Si106–N123": 4.0}, "bonded_neighbours_Å": {"N103": "H105 1.01, Si71 1.72, Si106 1.75", "H104": "N123 1.02", "Si106": "N103 1.75, C107 1.87, C115 1.87, C111 1.87", "N123": "H133 1.02, H104 1.02, Si120 1.73"}, "bader_charges_e": {"N103": -1.98, "H104": 0.41, "Si106": 3.02, "N123": -1.61}, "gap_eV": {"r²SCAN+rVV10": 3.7, "HSE06-D3(BJ)": 4.34}, "dipole_e_Å": 0.39}, {"state": "the surface after the step", "is": "a minimum", "lengths_Å": {"Si106–N103": 1.73}, "bonded_neighbours_Å": {"N103": "H105 1.01, Si71 1.70, Si106 1.73", "Si106": "N103 1.73, C107 1.87, C115 1.87, C111 1.87"}, "bader_charges_e": {"N103": -1.99, "Si106": 3.02}, "gap_eV": {"r²SCAN+rVV10": 3.75, "HSE06-D3(BJ)": 4.38}, "band_edges_from_the_vacuum_eV": {"r²SCAN+rVV10": {"highest_filled": -4.7, "lowest_empty": -0.95}, "HSE06-D3(BJ)": {"highest_filled": -5.33, "lowest_empty": -0.95}}, "dipole_e_Å": 0.37}, {"state": "the leaving gas", "is": "a molecule of SiC₃H₁₁N", "lengths_Å": {"H104–N123": 1.01}, "bonded_neighbours_Å": {"H104": "N123 1.01", "N123": "H104 1.01, H133 1.01, Si120 1.73"}, "bader_charges_e": {"H104": 0.37, "N123": -1.55}, "homo_lumo_gap_eV": {"r²SCAN+rVV10": 5.63, "HSE06-D3(BJ)": 6.01}}], "vibrations_at_its_top": {"method": "r²SCAN+rVV10, harmonic, with imaginary wavenumbers written as negative", "moving_atoms": "C6H21N2Si2", "zero_point_energy_less_the_reactants_eV": -0.04, "wavenumbers_per_cm": [3408, 3373, 3109, 3105, 3100, 3097, 3091, 3089, 3085, 3083, 3074, 3073, 3064, 3053, 3015, 3013, 3012, 2998, 2993, 2974, 1910, 1545, 1466, 1463, 1461, 1459, 1453, 1451, 1449, 1448, 1446, 1446, 1442, 1439, 1267, 1266, 1258, 1248, 1248, 1229, 1155, 1112, 981, 875, 854, 850, 847, 838, 835, 825, 797, 760, 749, 740, 719, 713, 681, 678, 676, 662, 644, 624, 607, 590, 567, 496, 421, 342, 304, 296, 279, 249, 240, 228, 218, 210, 196, 182, 180, 171, 167, 135, 126, 113, 101, 94, 77, 57, 49, 46, 40, 30, -645]}, "positions_Å": {"the saddle": "Si71 1.30 1.40 13.22; N103 0.91 1.81 14.88; H104 -0.02 1.27 15.29; H105 0.90 2.83 14.98; Si106 1.72 1.06 16.44; C107 2.38 -0.69 16.73; H108 2.26 -1.28 15.82; H109 3.44 -0.69 16.98; H110 1.82 -1.18 17.52; C111 3.42 1.91 16.06; H112 3.88 1.44 15.18; H113 4.11 1.81 16.90; H114 3.31 2.98 15.84; C115 1.14 2.05 17.93; H116 0.92 1.37 18.76; H117 0.22 2.59 17.72; H118 1.89 2.77 18.27; C119 -2.84 1.39 17.01; Si120 -1.67 -0.07 17.16; C121 -2.53 -1.57 16.41; C122 -1.42 -0.39 18.99; N123 -0.23 0.19 16.26; H124 -2.34 2.34 17.21; H125 -3.68 1.32 17.71; H126 -3.28 1.45 16.00; H127 -2.51 -1.46 15.32; H128 -2.00 -2.49 16.66; H129 -3.56 -1.67 16.74; H130 -2.35 -0.71 19.46; H131 -1.08 0.50 19.52; H132 -0.68 -1.18 19.16; H133 -0.11 -0.60 15.62", "the surface after the step": "Si71 1.27 1.37 13.26; N103 0.86 1.58 14.90; H105 0.04 2.14 15.09; Si106 1.81 1.20 16.30; C107 1.82 -0.62 16.72; H108 2.35 -1.19 15.96; H109 2.31 -0.79 17.68; H110 0.80 -1.00 16.78; C111 3.58 1.77 16.06; H112 4.01 1.26 15.19; H113 4.20 1.54 16.93; H114 3.62 2.85 15.88; C115 1.03 2.15 17.71; H116 1.58 2.00 18.65; H117 0.00 1.84 17.88; H118 1.03 3.23 17.51"}}, {"sort": "scission of its N–H bond", "equation": "SiMe₃(NHSiMe₃) → hmds* + H*, by N–H scission, opening one of the face's Si–N bonds", "reacting_bonds": {"where_the_path's_search_began": "with the molecule's H brought to an NH bonded to two Si, and its N to a Si atom bonded to four N and one Si, across the bond between those", "bonds_to_form": ["H133–N72", "N123–Si69"], "bonds_to_break": ["N123–H133", "N72–Si69"]}, "outcome": "One saddle was found on the path. The product has a lower form, which a learned potential found and DFT relaxed, and the way to it wasn't calculated. The reaction energy is that form's.", "doubts": ["Some of these results are doubtful; see the notes after them."], "values": [{"quantity": "barrier, from the bound molecule to the highest saddle", "eV": {"r²SCAN+rVV10": 1.97, "HSE06-D3(BJ)": 2.0, "optB88-vdW": 1.95, "rev-vdW-DF2": 1.95, "ωB97M-V": 2.0}, "agreement": "The slab's 5 methods with dispersion span 0.05 eV, or 3% of r²SCAN+rVV10's value."}, {"quantity": "energy of the highest saddle, from the reactants apart", "eV": {"r²SCAN+rVV10": 1.16, "HSE06-D3(BJ)": 1.03, "optB88-vdW": 0.95, "rev-vdW-DF2": 1.21, "ωB97M-V": 1.1}, "agreement": "The slab's 5 methods with dispersion agree on the sign, and span 0.26 eV, or 22% of r²SCAN+rVV10's value."}, {"quantity": "reaction energy with all the products on the surface, from the reactants apart", "eV": {"r²SCAN+rVV10": -0.07, "HSE06-D3(BJ)": -0.22, "optB88-vdW": -0.22, "rev-vdW-DF2": 0.06, "ωB97M-V": -0.23}, "agreement": "The slab's 5 methods with dispersion disagree on the sign, and span 0.29 eV, about a value near zero."}], "notes": ["Where two minima follow each other on the path, the saddle between them wasn't located. They can differ in conformation or in bonding."], "states": [{"state": "the saddle", "is": "a saddle", "energy_eV": 1.16, "lengths_Å": {"H133–N72": 1.01, "N123–Si69": 2.71, "N123–H133": 2.38, "N72–Si69": 1.87}, "angles_deg": {"N123–H133–N72": 95, "Si69–N72–H133": 110, "H133–N123–Si69": 56, "N72–Si69–N123": 68}, "imaginary_wavenumber_per_cm": 85, "bonded_neighbours_Å": {"Si69": "N70 1.76, N50 1.77, N57 1.79, N72 1.87, Si59 2.54", "N72": "H133 1.01, H90 1.03, Si59 1.81, Si69 1.87", "N123": "Si120 1.69, Si106 1.69", "H133": "N72 1.01"}, "bader_charges_e": {"Si69": 3.11, "N72": -1.73, "N123": -2.28, "H133": 0.45, "sum over the atoms from the gas": -0.33}, "gap_eV": {"r²SCAN+rVV10": 3.26, "HSE06-D3(BJ)": 4.02}, "dipole_e_Å": -0.19}, {"state": "the settled product", "bonded_neighbours_Å": {"Si69": "N50 1.74, N123 1.75, N70 1.77, N57 1.81", "N72": "H133 1.02, H90 1.02, Si59 1.74", "N123": "Si69 1.75, Si120 1.76, Si106 1.80", "H133": "N72 1.02"}, "bader_charges_e": {"Si69": 3.17, "N72": -1.58, "N123": -2.38, "H133": 0.39}, "gap_eV": {"r²SCAN+rVV10": 3.99, "HSE06-D3(BJ)": 4.74}, "dipole_e_Å": 0.09}], "notes_on_the_results": {"doubts": ["N72–Si69 parted between intermediate 1 and the path's end, where no saddle was located, so the saddles given are those of other parts of the step."]}}], "other_sorts_that_were_searched": [{"sort": "condensation of its N–H with the face's N–H group", "equation": "NH₂* + SiMe₃(NHSiMe₃) → hmds* + NH₃", "outcome": "The potential ranked it behind those above, so DFT didn't follow it."}], "rates": {"about": "Rates are by transition-state theory, from each named method's energies on r²SCAN+rVV10's structures, with a value for each temperature. The spread is the range of the methods' logarithms. rev-vdW-DF2 and optB88-vdW are close kin, so their agreement shows little. Gases are ideal, with their translation, rigid rotation, symmetry number and spin. Calculated vibrations are r²SCAN+rVV10's harmonic ones, of the whole molecule and of the surface's light atoms that it engages. A small imaginary one counts as real, and any under 50 cm⁻¹ is raised to that. Estimated vibrations come from a rule of ours, which turns a gas's rigid motions into soft vibrations and is fitted to calculated ones, so their prefactors are only typical ones. On 919 calculated states, most of them outside that fit, it misses the free energy's thermal part by 12% on average (about 13-fold in a rate at 280 °C), and by far more with bulky ligands, so it's shifted to match a like calculated state where there is one. Every site is taken to cover 0.2 nm², to match the calculated one, to ignore its neighbours and to trap each molecule that strikes it while it's empty. Desorption follows from that by detailed balance. “At once” marks a constant over kT/h, about 10¹³ s⁻¹, where this theory fails and no spread is given. A reaction's rate is how fast an unreacted site is converted for good, if that were its only reaction. A product can fall back until its by-product leaves, or until a further step uses it up, which is assumed to take a second. Only the time that a site spends unreacted is counted, so a rate can exceed that step's. The rate includes the wait for a molecule, so it can't exceed the collisions, and methods that all reach that limit may still differ on the barrier. Tunnelling, other conformers and a weakly bound molecule's free gliding are left out, so the spread isn't the whole error. These are single steps on an ideal face, and not rates of growth.", "celsius": [150, 250, 350, 450], "gas_pressure_Pa": 10, "log10_collisions_with_a_site_per_second": [4.3, 4.3, 4.2, 4.2], "the_whole_molecule": {"vibrations": "calculated", "entropy_of_adsorption_J_per_mol_K_at_250_C_and_1_bar": -194, "desorption": {"log10_prefactor_per_second_at_250_C": 18.2, "arrhenius_activation_energy_eV_at_250_C": {"r²SCAN+rVV10": 0.71, "rev-vdW-DF2": 0.63, "optB88-vdW": 0.89, "HSE06-D3(BJ)": 0.86, "ωB97M-V": 0.79}, "log10_rate_constant_per_second": {"r²SCAN+rVV10": [9.8, 11.4, 12.5, "at once"], "rev-vdW-DF2": [10.6, 12.1, 13.1, "at once"], "optB88-vdW": [7.6, 9.7, 11.0, 12.0], "HSE06-D3(BJ)": [7.9, 9.9, 11.2, 12.2], "ωB97M-V": [8.8, 10.6, 11.8, 12.7], "spread": [3.0, 2.4, 2.1, null]}}, "log10_share_of_sites_taken_if_it_did_not_react": {"r²SCAN+rVV10": [-5.5, -7.1, -8.3, -9.0], "rev-vdW-DF2": [-6.3, -7.8, -8.8, -9.6], "optB88-vdW": [-3.3, -5.4, -6.8, -7.8], "HSE06-D3(BJ)": [-3.6, -5.6, -7.0, -8.0], "ωB97M-V": [-4.5, -6.3, -7.6, -8.5], "spread": [3.0, 2.4, 2.0, 1.8]}}, "reactions": [{"equation": "N–H* + SiMe₃(NHSiMe₃) → N–SiMe₃* + SiMe₃(NH₂)", "vibrations": "calculated", "over_its_transition_state_from_the_bound_molecule": {"log10_prefactor_per_second_at_250_C": 12.1, "arrhenius_activation_energy_eV_at_250_C": {"r²SCAN+rVV10": 1.65, "rev-vdW-DF2": 1.56, "optB88-vdW": 1.63, "HSE06-D3(BJ)": 1.63, "ωB97M-V": 1.77}, "log10_rate_constant_per_second": {"r²SCAN+rVV10": [-7.6, -3.8, -1.2, 0.6], "rev-vdW-DF2": [-6.5, -2.9, -0.5, 1.2], "optB88-vdW": [-7.3, -3.6, -1.1, 0.8], "HSE06-D3(BJ)": [-7.3, -3.6, -1.0, 0.8], "ωB97M-V": [-9.0, -5.0, -2.2, -0.2], "spread": [2.5, 2.1, 1.7, 1.4]}}, "log10_reverse_rate_constant_per_second": {"r²SCAN+rVV10": [-9.7, -5.5, -2.7, -0.6], "rev-vdW-DF2": [-8.8, -4.8, -2.1, -0.1], "optB88-vdW": [-9.8, -5.5, -2.7, -0.6], "HSE06-D3(BJ)": [-10.3, -6.0, -3.1, -0.9], "ωB97M-V": [-11.2, -6.7, -3.7, -1.5], "spread": [2.4, 1.9, 1.6, 1.4]}, "desorption_of_its_by_product": {"log10_prefactor_per_second_at_250_C": 18.3, "arrhenius_activation_energy_eV_at_250_C": {"r²SCAN+rVV10": 0.7, "rev-vdW-DF2": 0.65, "optB88-vdW": 0.84, "HSE06-D3(BJ)": 0.82, "ωB97M-V": 0.74}, "log10_rate_constant_per_second": {"r²SCAN+rVV10": [10.0, 11.6, 12.7, "at once"], "rev-vdW-DF2": [10.6, 12.1, 13.0, "at once"], "optB88-vdW": [8.3, 10.2, 11.5, 12.4], "HSE06-D3(BJ)": [8.5, 10.4, 11.6, 12.5], "ωB97M-V": [9.5, 11.2, 12.3, 13.1], "spread": [2.3, 1.9, 1.5, null]}}, "log10_chance_that_a_colliding_molecule_reacts_before_it_leaves": {"r²SCAN+rVV10": [-17.3, -15.2, -13.7, -12.6], "rev-vdW-DF2": [-17.1, -15.1, -13.6, -12.5], "optB88-vdW": [-14.9, -13.2, -12.1, -11.2], "HSE06-D3(BJ)": [-15.2, -13.5, -12.3, -11.4], "ωB97M-V": [-17.8, -15.6, -14.0, -12.9], "spread": [2.9, 2.4, 1.9, 1.7]}, "log10_rate_per_site_per_second_if_it_were_the_only_reaction": {"r²SCAN+rVV10": [-13.0, -10.9, -9.5, -8.4], "rev-vdW-DF2": [-12.8, -10.8, -9.4, -8.3], "optB88-vdW": [-10.6, -9.0, -7.8, -7.0], "HSE06-D3(BJ)": [-10.9, -9.2, -8.0, -7.2], "ωB97M-V": [-13.5, -11.3, -9.8, -8.7], "spread": [2.9, 2.3, 2.0, 1.7]}}, {"equation": "SiMe₃(NHSiMe₃) → hmds* + H*, by N–H scission, opening one of the face's Si–N bonds", "note": "By r²SCAN+rVV10 at 250 °C its product mostly falls back, so its rate rests on the assumed further step, and would be higher if that is quicker.", "vibrations": "calculated and estimated", "over_its_transition_state_from_the_bound_molecule": {"log10_prefactor_per_second_at_250_C": 9.8, "log10_rate_constant_per_second": {"r²SCAN+rVV10": [-13.8, -9.3, -6.2, -4.0], "rev-vdW-DF2": [-13.6, -9.1, -6.1, -3.9], "optB88-vdW": [-13.5, -9.0, -6.0, -3.8], "HSE06-D3(BJ)": [-14.2, -9.6, -6.5, -4.2], "ωB97M-V": [-14.2, -9.6, -6.5, -4.2], "spread": [0.7, 0.6, 0.5, 0.4]}}, "log10_rate_per_site_per_second_if_it_were_the_only_reaction": {"r²SCAN+rVV10": [-19.3, -17.3, -17.2, -17.3], "rev-vdW-DF2": [-19.9, -18.5, -18.3, -18.2], "optB88-vdW": [-16.8, -15.8, -16.0, -16.2], "HSE06-D3(BJ)": [-17.8, -15.9, -16.0, -16.2], "ωB97M-V": [-18.6, -16.1, -15.9, -16.1], "spread": [3.1, 2.7, 2.4, 2.1]}}]}, "run_times": ["placing of the adsorbate's starts, by geometry alone: 6 s on 4 vCPUs (AMD EPYC).", "relaxations with a learned potential, and not DFT, 2 runs (133 atoms): 2 to 53 s each on one shared H100.", "anneals by molecular dynamics, and relaxations with a learned potential, and not DFT, 3 runs (117 to 133 atoms): 35 to 50 s each on one shared H100.", "search for poses with the learned potential PET-MAD-S 1.6.0 and D3 (133 atoms): 1,869 s on 16 vCPUs (AMD EPYC).", "r²SCAN+rVV10 relaxation, with the learned potential PET-MAD choosing the steps, 13 runs (105 to 133 atoms): 31 to 77 s each on 16 vCPUs (AMD EPYC).", "r²SCAN+rVV10 single point, with a search for lower electronic states, 15 runs (105 to 133 atoms): 36 to 58 s each on 16 vCPUs (AMD EPYC).", "r²SCAN+rVV10 relaxation of a molecule in the DFT code, with the learned potential PET-MAD choosing the steps, 2 runs (16 to 28 atoms): 35 to 36 s each on 8 vCPUs (AMD EPYC).", "r²SCAN+rVV10 single point of a molecule in the DFT code, with a search for lower electronic states, 2 runs (16 to 28 atoms): 37 to 40 s each on 8 vCPUs (AMD EPYC).", "search for the step's paths with the learned potential PET-MAD and D3(BJ), 3 runs (133 atoms): 3,940 to 6,981 s each on 16 vCPUs (AMD EPYC).", "first guesses at the step's saddles with the learned potential PET-MAD and D3(BJ), 3 runs (133 atoms): 463 to 613 s each on 16 vCPUs (AMD EPYC, Intel Xeon).", "searches for saddles and their ends with a learned potential, and not DFT, 9 runs (133 atoms): 29 to 274 s each on one shared H100.", "turning groups about their bonds, with no energies, 3 runs: 2 to 3 s each on 4 vCPUs (AMD EPYC).", "checks of the proposed structures with the learned potential PET-MAD and D3(BJ), 3 runs (133 atoms): 156 to 225 s each on 8 vCPUs (AMD EPYC, Intel Xeon).", "r²SCAN+rVV10 search for saddles and their ends in the DFT code, with the learned potential PET-MAD choosing the steps, 2 runs (133 atoms): 886 to 997 s each on 16 vCPUs (AMD EPYC).", "rev-vdW-DF2 single point of a molecule in the DFT code, with a search for lower electronic states, 2 runs (16 to 28 atoms): 27 to 45 s each on 8 vCPUs (AMD EPYC).", "optB88-vdW single point of a molecule in the DFT code, with a search for lower electronic states, 2 runs (16 to 28 atoms): 28 to 39 s each on 8 vCPUs (AMD EPYC).", "HSE06-D3(BJ) single point of a molecule in the DFT code, with a search for lower electronic states (28 atoms): 15 s on one H200.", "ωB97M-V single point of a molecule in the DFT code, with a search for lower electronic states (28 atoms): 18 s on one H200.", "HSE06-D3(BJ) single point of a molecule in the DFT code, with a search for lower electronic states (16 atoms): 35 s on 8 vCPUs (AMD EPYC).", "ωB97M-V single point of a molecule in the DFT code, with a search for lower electronic states (16 atoms): 98 s on 8 vCPUs (AMD EPYC).", "rev-vdW-DF2 single point, with a search for lower electronic states, 3 runs (105 to 133 atoms): 25 to 33 s each on 16 vCPUs (AMD EPYC).", "optB88-vdW single point, with a search for lower electronic states, 3 runs (105 to 133 atoms): 31 to 44 s each on 16 vCPUs (AMD EPYC).", "HSE06-D3(BJ) single point, with a search for lower electronic states, 3 runs (105 to 133 atoms): 12 to 18 s each on one H200.", "ωB97M-V single point, with a search for lower electronic states (105 atoms): 30 s on one H100.", "rev-vdW-DF2 single points on 4 structures in the DFT code, with a search for lower electronic states (133 atoms): 119 s on 16 vCPUs (AMD EPYC).", "optB88-vdW single points on 4 structures in the DFT code, with a search for lower electronic states (133 atoms): 120 s on 16 vCPUs (AMD EPYC).", "HSE06-D3(BJ) single points on 4 structures in the DFT code, with a search for lower electronic states (133 atoms): 54 s on one H200.", "ωB97M-V single points on 4 structures in the DFT code, with a search for lower electronic states (133 atoms): 104 s on one H200.", "ωB97M-V single point, with a search for lower electronic states, 2 runs (133 atoms): 22 to 27 s each on one H200.", "rev-vdW-DF2 single points on 3 structures in the DFT code, with a search for lower electronic states (133 atoms): 117 s on 16 vCPUs (AMD EPYC).", "optB88-vdW single points on 3 structures in the DFT code, with a search for lower electronic states (133 atoms): 100 s on 16 vCPUs (AMD EPYC).", "HSE06-D3(BJ) single points on 3 structures in the DFT code, with a search for lower electronic states (133 atoms): 42 s on one H200.", "ωB97M-V single points on 3 structures in the DFT code, with a search for lower electronic states (133 atoms): 81 s on one H200.", "r²SCAN+rVV10 force constants by finite differences in the DFT code, 16 runs (105 to 133 atoms): 116 to 670 s each on 16 vCPUs (AMD EPYC, Intel Xeon).", "r²SCAN+rVV10 force constants by finite differences in the DFT code, 2 runs (16 to 28 atoms): 458 to 1,255 s each on 8 vCPUs (AMD EPYC).", "single points of a molecule or a capped cluster in HSE06-D3(BJ), ωB97M-V, r²SCAN+rVV10, in a triple-zeta basis, in the DFT code, 7 runs (7 to 35 atoms): 6 to 40 s each on 8 vCPUs (AMD EPYC).", "CCSD(T) of a molecule or a capped cluster in a triple-zeta basis, with MP2 in a quadruple-zeta one, in the DFT code, 2 runs (7 to 16 atoms): 8 to 37 s each on 8 vCPUs (AMD EPYC).", "CCSD(T) of a molecule or a capped cluster in a triple-zeta basis, with MP2 in a quadruple-zeta one, in the DFT code, 2 runs (19 to 28 atoms): 37 to 192 s each on 16 vCPUs (AMD EPYC).", "CCSD(T) of a molecule or a capped cluster in a triple-zeta basis, with MP2 in a quadruple-zeta one, in the DFT code, 3 runs (35 atoms): 203 to 223 s each on 32 vCPUs (AMD EPYC)."]}